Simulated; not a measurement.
{"formula": "Y6PdSe5", "space_group": "C2/m", "property": "band gap", "method": {"name": "HSE06, without phonons or spin–orbit coupling", "program": "dft", "known_error": "In our tests HSE06 closed several narrow gaps, of up to 0.3 eV, and an optical one of 0.75 eV. A zero can also be false where the real crystal has a lower symmetry."}, "notes": ["The calculation keeps the crystal's symmetry, so it could miss a gap that needs orbitals or charges to order, or atoms to pair."], "values": {"band_gap_eV": 0.0}, "structure": {"cell": {"a": 7.097, "b": 12.289, "c": 7.073, "beta": 109.75}, "sites": [["Y", "4i", 0.2415, 0, 0.7536], ["Y", "8j", 0.2404, 0.162, 0.2404], ["Pd", "2a", 0, 0, 0], ["Se", "2d", 0, 0.5, 0.5], ["Se", "4g", 0, 0.3348, 0], ["Se", "4h", 0, 0.1736, 0.5]], "relaxed_in": "r²SCAN", "starting_structure": "a calculated one from the Alexandria database"}, "ground_state": {"method": "r²SCAN", "program": "dft", "energy_above_hull_meV_per_atom": 0, "band_gap_eV": 0.0, "magnetic_order": "none"}, "run_times": {"this_property": ["HSE06 single point with band energies (12 atoms, 4×4×4 k-mesh, bands at 11 k-points): 50 s on 16 vCPUs (AMD EPYC).", "HSE06 single point (12 atoms, 4×4×4 k-mesh): 27 s on 16 vCPUs (AMD EPYC).", "Together these used 21 vCPU-minutes."]}}